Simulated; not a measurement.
{"formula": "Ti3RuO8", "space_group": "Immm", "property": "barrier to an atom's migration", "of": {"atom": "O", "mechanism": "vacancy", "path": "the easiest that leads in all three directions"}, "method": {"name": "r²SCAN in a supercell, on paths from nudged elastic bands in the learned potential PET-OMat", "program": "The DFT code, with UPET 0.3.1 and ASE 3.30 for the paths"}, "notes": ["The barrier is the least energy, above the lowest form of one isolated vacancy, at which the hops that were found join into one network in three directions. The energy to make the vacancy, its binding to other defects, and zero-point motion are left out.", "The supercell has 48 atoms and repeats every 8.8 Å, with the crystal's lattice held. The vacancy is neutral, since the crystal comes out as a metal. If the real one has a gap, its vacancy may be charged, and have another barrier.", "The potential's own values and the size corrections come from structures that the learned potential PET-OMat relaxed and DFT didn't. The potential was trained on PBE.", "Each energy has its own size correction, for the strain between the defect and its periodic copies, which the potential finds in a cell of 288 atoms.", "The limiting hop is that of DFT's path, and needn't be the one that sets the potential's own barrier.", "An element's sites are numbered in the order in which the structure lists them.", "Fixed settings of the search for hops, unless a run says otherwise: BFGS relaxes the defect's forms to 0.015 eV/Å or for 150 steps, whichever comes first. A band starts with 5 to 9 images between its ends, and has springs of 1 eV/Å² and the improved tangent. FIRE moves it to 0.3 eV/Å or for 25 steps, and then, with its top image climbing and looser limits for the others, to 0.04 eV/Å or for 80 steps. A band that passes a resting place is split there. A top image that hasn't settled is then moved on its own, by BFGS. A hop is given up if its ends relax to other places, if over 0.12 eV/Å is left on its top image, or if an atom jumps over 2.2 Å between images. In a larger cell BFGS relaxes each form and saddle to 0.01 eV/Å or for 110 steps, with a saddle kept from moving along its band. Any band still running 120 minutes into the search is stopped, and so is any relaxation at 180 minutes.", "Fixed settings of DFT's correction of a hop: it takes up to 10 quasi-Newton steps, which start from the potential's force constants and move no atom over 0.2 Å. They end once the next is predicted to change the energy by under 0.02 eV, or 0.06 after the last that is allowed, and that change is added. A saddle whose first forces reach 0.15 eV/Å (rms) is also tested by a step off it, if any step is left.", "The remaining notes are on the crystal's structure and ground state.", "Without a U, r²SCAN can turn an insulating oxide or halide with moments into a metal.", "r²SCAN can give a metal moments that are too large, or that the real one lacks, and can choose the wrong order."], "caution": "Some of these results are doubtful; see the notes after them.", "structure": {"cell": {"a": 5.95, "b": 6.478, "c": 6.536}, "sites": [["Ti", "2a", 0, 0, 0], ["Ti", "4f", 0.2461, 0.5, 0], ["Ru", "2b", 0, 0.5, 0.5], ["O", "4g", 0, 0.3064, 0], ["O", "4h", 0, 0.1983, 0.5], ["O", "8m", 0.2426, 0, 0.1994]], "relaxed_in": "r²SCAN", "starting_structure": "an ordered model of a disordered alloy, made by putting other elements into a structure from the Materials Project or the Crystallography Open Database and relaxing it with the learned potential PET-OMat"}, "values": {"barrier_in_all_three_directions_eV": 1.2, "hops_calculated_in_DFT": [{"between": "O1 and O3", "length_Å": 2.78, "saddle_above_the_lowest_form_eV": 1.06}, {"between": "O1 and O3", "length_Å": 2.79, "saddle_above_the_lowest_form_eV": 1.2}], "neighbours_of_the_moving_atom": {"at_the_limiting_saddle": "1 Ti at 1.80 Å and 1 Ru at 2.24 Å", "nearest_other_atom_there": "Ti at 2.28 Å", "nearest_Ti_there_had_they_not_moved": "1.62 Å", "nearest_Ti_when_it_is_on_its_lattice_site": "2 at 1.96 Å"}, "size_correction_in_the_barrier_eV": -0.01, "by_the_learned_potential_alone": {"barrier_in_all_three_directions_eV": 1.2, "energies_along_the_limiting_hop_without_size_correction_eV": [0.0, 0.16, 0.83, 1.13, 1.02, 0.53, 0.31], "limiting_hop_bows_by_Å": 0.3}}, "ground_state": {"method": "r²SCAN", "program": "dft", "energy_above_hull_meV_per_atom": 46, "magnetic_order": "antiferromagnetic"}, "notes_on_the_results": {"notes": ["In PET-OMat the perfect supercell is slightly unstable: relaxed from small random shifts, its atoms end up to 0.13 Å from their sites, and its energy falls by 0.7 meV per atom, or 0.03 eV in all. The hops are those of the distorted supercell, with one of each kind standing for the rest.", "As the potential relaxes it, without DFT, the vacancy is lowest at O1. It is 0.29 eV higher at O3 and 0.62 eV higher at O2.", "The supercell's net moment is 1.4 μB with the vacancy at rest, and 0.4 at the saddle. Each was started from one pattern of spins, and other states of the spins or orbitals, which weren't searched, could shift the barrier.", "On the potential's vacancy and saddle, r²SCAN found forces of 0.29 eV/Å (rms). Relaxing them in r²SCAN moved atoms by up to 0.07 Å. That took 1 step for the vacancy and 6 steps for the saddle.", "The easiest path, which crosses the crystal along b, takes 1.06 eV without a size correction, by a calculation that rests partly on structures which only the potential relaxed.", "To the potential this lattice is squeezed, with a mean pressure of 5.7 GPa, which can shift its own values. PET-OMat takes no spins as input, and learned mostly from parallel ones.", "In the supercell the potential has 1.13 eV for the saddle that limits its own easiest path, and on the same structures, with no atom moved, a second potential, MACE-MPA-0, has 1.02 eV.", "The search follows a limited number of forms and hops, and can miss a lower path. Of 18 candidate hops, 8 were followed to a saddle.", "The remaining notes are on the crystal's structure and ground state.", "The ground state leaves out spin–orbit coupling, which is strong on Ru, and can change or remove the moments, and with them the order and any gap."]}, "run_times": {"this_property": ["The learned potential PET-OMat, relaxations and nudged elastic bands for a vacancy's hops (47 atoms, at least 8 paths, minima and saddles relaxed again with 287 atoms): 14 min on 16 vCPUs (AMD EPYC).", "The learned potential PET-OMat, finite-difference Hessian to precondition DFT's steps, 3 runs (47 atoms): 26 to 29 s each on 4 vCPUs (Intel Xeon), summing to 83 s.", "r²SCAN single point, 18 runs (47 atoms, 5×5×5 k-mesh, spin-polarised): 3.4 to 5.8 min each on 16 vCPUs (AMD EPYC), summing to 79 min.", "Together these used 25 vCPU-hours."]}}